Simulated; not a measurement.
{"formula": "AgAu7Ga2Sb2", "space_group": "I4/mmm", "property": "plasma frequency and Fermi velocity", "method": {"name": "r²SCAN", "program": "The DFT code and BoltzTraP2 26.3.1", "known_error": "In our tests on 28 metals, its plasma frequencies missed the measured ones by 13% in the median and were mostly too high, most of all in the magnets Fe and FeSn, at 1.7 and 2.6 times the measured."}, "notes": ["BoltzTraP2 interpolated the bands from 3653 irreducible k-points. The sums over the Fermi surface are at 300 K, without spin–orbit coupling. The plasma frequency is Drude's, unscreened. All electrons are taken to have one mean free path λ, which isn't calculated. Correlations that make electrons heavier are left out."], "structure": {"cell": {"a": 4.002, "c": 31.783}, "sites": [["Ag", "2a", 0, 0, 0], ["Au", "2b", 0, 0, 0.5], ["Au", "4e", 0, 0, 0.299], ["Au", "8g", 0, 0.5, 0.0699], ["Ga", "4e", 0, 0, 0.3768], ["Sb", "4e", 0, 0, 0.2123]], "relaxed_in": "r²SCAN", "starting_structure": "a calculated one from the Alexandria database"}, "values": {"plasma_frequency_eV": 5.97, "rms_fermi_velocity_1e5_m_per_s": 8.74, "resistivity_times_mean_free_path_1e-16_ohm_m2": 13.5, "lowest_plasma_frequency_eV": 3.09, "highest_plasma_frequency_eV": 6.98, "resistivity_times_mean_free_path_along_best_axis_1e-16_ohm_m2": 10.0, "resistivity_times_mean_free_path_along_worst_axis_1e-16_ohm_m2": 44.0}, "ground_state": {"method": "r²SCAN", "program": "dft", "energy_above_hull_meV_per_atom": 68, "magnetic_order": "none"}, "notes_on_the_results": {"notes": ["The plasma frequency is 6.98 eV in the ab plane and 3.09 along c, with a root mean square of 5.97. On their own k-mesh, these sums have 0.38 states per eV and atom at the Fermi level.", "The resistivity times λ is 10.0 × 10⁻¹⁶ Ω m² in the ab plane and 44.0 along c, with a harmonic mean of 13.5."]}, "run_times": {"this_property": ["r²SCAN single point with band energies (12 atoms, 200 k-points, bands at 35 k-points): 43 s on 4 vCPUs (Intel Xeon).", "r²SCAN single point with band energies, 15 runs (12 atoms, 200 k-points): from 15 s (bands at 198 k-points) to 1.7 min (bands at 637 k-points) on 16 vCPUs, summing to 10 min.", "BoltzTraP2, band interpolation and Boltzmann transport, 5 runs (12 atoms, 11 bands): from 22 s (35 irreducible k-points) to 52 s (1,275 irreducible k-points) on 4 vCPUs (AMD EPYC), summing to 2.6 min.", "BoltzTraP2, band interpolation and Boltzmann transport (12 atoms, 11 bands, 3,653 irreducible k-points): 66 s on 32 vCPUs (AMD EPYC).", "Together these used 3.5 vCPU-hours."]}}